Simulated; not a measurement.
{"formula": "CsCuRhF6", "space_group": "Imma", "property": "magnetic ground state among collinear orders", "method": {"name": "r²SCAN+U (U = 3 eV on Cu)", "program": "dft", "known_error": "It can choose the wrong order, or give one to a crystal that really has none, and on three antiferromagnets of divalent Cu in our tests, r²SCAN with a U made the strongest coupling 1.3 to 1.9 times the measured one. Its competing phases and elements may have used any of our builds. Put on one zero, their energies agreed within 0.13 meV per atom in nine of ten, but about one magnetic run in fifty ended in another state."}, "notes": ["The moments are spins alone, and a site's is that within a sphere whose radius is about 0.4 of its atom's shortest bond.", "In our tests on five chlorides and bromides, the gap in r²SCAN with a U was up to 1.5 eV too narrow. We have tested no fluoride, whose gap may be several eV too narrow.", "Where Cu is beyond divalent, the gap and the moments can be false: r²SCAN with a U gave both to LaCuO₃, whose films are paramagnetic metals (Wang et al., arXiv:2504.07369, 2025)."], "caution": "Some of these results are doubtful; see the notes after them.", "structure": {"cell": {"a": 7.145, "b": 7.381, "c": 10.733}, "sites": [["Cs", "4e", 0, 0.25, 0.6094], ["Cu", "4c", 0.25, 0.25, 0.25], ["Rh", "4a", 0, 0, 0], ["F", "4e", 0, 0.25, 0.3081], ["F", "4e", 0, 0.25, 0.9284], ["F", "16j", 0.2023, 0.0482, 0.1206]], "relaxed_in": "r²SCAN+U (U = 3 eV on Cu)", "starting_structure": "a calculated one from the Materials Project"}, "values": {"magnetic_order": "antiferromagnetic", "kind_of_order_is_decided_in_this_method": true, "net_moment_μB_per_formula_unit": 0.0, "site_moments_μB": {"Cu": [0.81, -0.81]}, "list_of_orders": [{"order": "the ground state's order (spins opposed in all of the Cu–Cu pairs at 3.57 Å, all at 6.51 Å and none at 7.38 Å)", "energy_meV_per_magnetic_atom": -17.5}, {"order": "spins opposed in all of the Cu–Cu pairs at 3.57 Å, half at 6.51 Å and all at 7.38 Å", "energy_meV_per_magnetic_atom": -17.3}, {"order": "spins opposed in all of the Cu–Cu pairs at 3.57 Å, none at 6.51 Å and none at 7.38 Å", "energy_meV_per_magnetic_atom": -17.1}, {"order": "spins opposed in half of the Cu–Cu pairs at 3.57 Å, half at 6.51 Å and none at 7.38 Å", "energy_meV_per_magnetic_atom": -8.5}, {"order": "parallel spins", "energy_meV_per_magnetic_atom": 0}]}, "ground_state": {"method": "r²SCAN+U", "program": "dft", "energy_above_hull_meV_per_atom": 0}, "notes_on_the_results": {"notes": ["By their coarse meshes of k-points, the list's energies can be several meV off.", "Spins are opposed in all of the Cu–Cu pairs at 3.57 Å. The spins form alternating (101) layers, 3.0 Å apart. The pairs that F bridges at over 140° are Cu–F–Cu at 3.57 Å (142°), all opposed.", "This is the lowest state found from nine collinear starts. The list's distances and energies, per Cu, are from rougher runs with fewer k-points, on the structure relaxed from parallel spins. With the full k-points, and relaxed only where that promised a gain, this state lies 17.6 meV per Cu below parallel spins. Relaxing this order promised next to no gain, so its structure is the one to which the parallel start relaxed. The list leaves out further states, from −8.5 up.", "The electrons with a U may settle in several states, and this is the lowest that a search found in this cell."]}}